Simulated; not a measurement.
{"series": "Responses to fields and strains: AlN with n Sc on cation sites, in a cell of 48 formula units, with the dopants filling adjacent basal planes in turn, stress-free", "what_changes": "the number n", "about": "These values are gathered from the members' own records, and the series may have further members that aren't given here. A pair of members is compared in the methods that have both. The methods disagree on it if two put it in opposite orders, each by more than any stated margin, and it's otherwise too close to tell if one is within that margin. Signs are counted likewise. A percentage is null where the mean size is within the margin. Agreement between methods doesn't show that they're right.", "quantities": [{"quantity": "the wurtzite phase's static permittivity along c", "methods_and_checks": ["DFT, for one domain at 0 K, from structures that the learned potential PET-MAD proposed. Each functional has its own relaxations. Against measurements, the static permittivity of stress-free cells in r²SCAN+rVV10 had errors of −35 to +15% (9 values) in AlN and its alloys."], "members": [{"member": "n = 0 (Al48N48)", "r²SCAN+rVV10": 9.15, "r²SCAN": 9.17, "PBEsol": 9.79, "LDA": 9.53, "HSE06": 9.15}, {"member": "n = 8 (Al40Sc8N48)", "r²SCAN+rVV10": 10.03, "r²SCAN": 10.07, "PBEsol": 10.8, "LDA": 10.55, "HSE06": 9.96}, {"member": "n = 12 (Al36Sc12N48)", "r²SCAN+rVV10": 10.3, "r²SCAN": 10.34, "PBEsol": 11.18, "LDA": 10.94, "HSE06": 10.17}, {"member": "n = 16 (Al32Sc16N48)", "r²SCAN+rVV10": 10.97, "r²SCAN": 11.01, "PBEsol": 11.89, "LDA": 11.65, "HSE06": 10.82}, {"member": "n = 20 (Al28Sc20N48)", "r²SCAN+rVV10": 11.42, "r²SCAN": 11.45, "PBEsol": 12.4, "LDA": 12.16, "HSE06": 11.24}, {"member": "n = 24 (Al24Sc24N48)", "r²SCAN+rVV10": 11.73, "r²SCAN": 11.78, "PBEsol": 12.86, "LDA": 12.63, "HSE06": 11.52}], "agreement": {"margin": 0.05, "all methods": {"on_each_member's_sign": {"agree": 6, "disagree": 0}, "on_each_pair's_order": {"agree": 15, "disagree": 0}}, "r²SCAN against r²SCAN+rVV10": {"on_each_member's_sign": {"agree": 6, "disagree": 0}, "on_each_pair's_order": {"agree": 15, "disagree": 0}, "mean_difference": 0.0367, "mean_absolute_difference_as_percent_of_the_mean_size": 0.3, "mean_absolute_difference_in_changes_between_members_as_percent_of_their_mean_size": 1.0}, "PBEsol against r²SCAN+rVV10": {"on_each_member's_sign": {"agree": 6, "disagree": 0}, "on_each_pair's_order": {"agree": 15, "disagree": 0}, "mean_difference": 0.887, "mean_absolute_difference_as_percent_of_the_mean_size": 8.4, "mean_absolute_difference_in_changes_between_members_as_percent_of_their_mean_size": 17.6}, "LDA against r²SCAN+rVV10": {"on_each_member's_sign": {"agree": 6, "disagree": 0}, "on_each_pair's_order": {"agree": 15, "disagree": 0}, "mean_difference": 0.643, "mean_absolute_difference_as_percent_of_the_mean_size": 6.1, "mean_absolute_difference_in_changes_between_members_as_percent_of_their_mean_size": 18.6}, "HSE06 against r²SCAN+rVV10": {"on_each_member's_sign": {"agree": 6, "disagree": 0}, "on_each_pair's_order": {"agree": 15, "disagree": 0}, "mean_difference": -0.123, "mean_absolute_difference_as_percent_of_the_mean_size": 1.2, "mean_absolute_difference_in_changes_between_members_as_percent_of_their_mean_size": 7.9}}}, {"quantity": "the wurtzite phase's e33, in C/m²", "methods_and_checks": ["DFT, for one domain at 0 K, from structures that the learned potential PET-MAD proposed. Each functional has its own relaxations. Against measurements, the constants e of stress-free cells in r²SCAN+rVV10 had errors of −13 to +24% (14 values) in AlN and its alloys."], "members": [{"member": "n = 0 (Al48N48)", "r²SCAN+rVV10": 1.51, "r²SCAN": 1.46, "PBEsol": 1.59, "LDA": 1.64, "HSE06": 1.53}, {"member": "n = 8 (Al40Sc8N48)", "r²SCAN+rVV10": 1.55, "r²SCAN": 1.5, "PBEsol": 1.64, "LDA": 1.71, "HSE06": 1.56}, {"member": "n = 12 (Al36Sc12N48)", "r²SCAN+rVV10": 1.4, "r²SCAN": 1.35, "PBEsol": 1.52, "LDA": 1.59, "HSE06": 1.42}, {"member": "n = 16 (Al32Sc16N48)", "r²SCAN+rVV10": 1.61, "r²SCAN": 1.55, "PBEsol": 1.73, "LDA": 1.82, "HSE06": 1.62}, {"member": "n = 20 (Al28Sc20N48)", "r²SCAN+rVV10": 1.72, "r²SCAN": 1.65, "PBEsol": 1.88, "LDA": 1.97, "HSE06": 1.73}, {"member": "n = 24 (Al24Sc24N48)", "r²SCAN+rVV10": 1.73, "r²SCAN": 1.66, "PBEsol": 1.93, "LDA": 2.04, "HSE06": 1.73}], "agreement": {"margin": 0.015, "all methods": {"on_each_member's_sign": {"agree": 6, "disagree": 0}, "on_each_pair's_order": {"agree": 14, "disagree": 0, "too_close_to_tell": 1}}, "r²SCAN against r²SCAN+rVV10": {"on_each_member's_sign": {"agree": 6, "disagree": 0}, "on_each_pair's_order": {"agree": 14, "disagree": 0, "too_close_to_tell": 1}, "mean_difference": -0.0583, "mean_absolute_difference_as_percent_of_the_mean_size": 3.7, "mean_absolute_difference_in_changes_between_members_as_percent_of_their_mean_size": 7.3}, "PBEsol against r²SCAN+rVV10": {"on_each_member's_sign": {"agree": 6, "disagree": 0}, "on_each_pair's_order": {"agree": 14, "disagree": 0, "too_close_to_tell": 1}, "mean_difference": 0.128, "mean_absolute_difference_as_percent_of_the_mean_size": 8.1, "mean_absolute_difference_in_changes_between_members_as_percent_of_their_mean_size": 34.6}, "LDA against r²SCAN+rVV10": {"on_each_member's_sign": {"agree": 6, "disagree": 0}, "on_each_pair's_order": {"agree": 14, "disagree": 0, "too_close_to_tell": 1}, "mean_difference": 0.208, "mean_absolute_difference_as_percent_of_the_mean_size": 13.1, "mean_absolute_difference_in_changes_between_members_as_percent_of_their_mean_size": 50.9}, "HSE06 against r²SCAN+rVV10": {"on_each_member's_sign": {"agree": 6, "disagree": 0}, "on_each_pair's_order": {"agree": 14, "disagree": 0, "too_close_to_tell": 1}, "mean_difference": 0.0117, "mean_absolute_difference_as_percent_of_the_mean_size": 0.7, "mean_absolute_difference_in_changes_between_members_as_percent_of_their_mean_size": 5.6}}}, {"quantity": "the wurtzite phase's d33 with its plane clamped, in pm/V", "methods_and_checks": ["DFT, for one domain at 0 K, from structures that the learned potential PET-MAD proposed. Each functional has its own relaxations. Against measurements, the constants d of stress-free cells in r²SCAN+rVV10 had errors of −22 to +28% (9 values) in AlN and its alloys."], "members": [{"member": "n = 0 (Al48N48)", "r²SCAN+rVV10": 3.92, "r²SCAN": 3.81, "PBEsol": 4.48, "LDA": 4.43, "HSE06": 4.02}, {"member": "n = 8 (Al40Sc8N48)", "r²SCAN+rVV10": 4.88, "r²SCAN": 4.71, "PBEsol": 5.64, "LDA": 5.65, "HSE06": 4.97}, {"member": "n = 12 (Al36Sc12N48)", "r²SCAN+rVV10": 4.5, "r²SCAN": 4.33, "PBEsol": 5.34, "LDA": 5.37, "HSE06": 4.59}, {"member": "n = 16 (Al32Sc16N48)", "r²SCAN+rVV10": 5.95, "r²SCAN": 5.71, "PBEsol": 7.07, "LDA": 7.16, "HSE06": 6.03}, {"member": "n = 20 (Al28Sc20N48)", "r²SCAN+rVV10": 7.18, "r²SCAN": 6.81, "PBEsol": 8.69, "LDA": 8.85, "HSE06": 7.2}, {"member": "n = 24 (Al24Sc24N48)", "r²SCAN+rVV10": 7.68, "r²SCAN": 7.27, "PBEsol": 9.69, "LDA": 9.98, "HSE06": 7.67}], "agreement": {"margin": 0.05, "all methods": {"on_each_member's_sign": {"agree": 6, "disagree": 0}, "on_each_pair's_order": {"agree": 15, "disagree": 0}}, "r²SCAN against r²SCAN+rVV10": {"on_each_member's_sign": {"agree": 6, "disagree": 0}, "on_each_pair's_order": {"agree": 15, "disagree": 0}, "mean_difference": -0.245, "mean_absolute_difference_as_percent_of_the_mean_size": 4.3, "mean_absolute_difference_in_changes_between_members_as_percent_of_their_mean_size": 7.8}, "PBEsol against r²SCAN+rVV10": {"on_each_member's_sign": {"agree": 6, "disagree": 0}, "on_each_pair's_order": {"agree": 15, "disagree": 0}, "mean_difference": 1.13, "mean_absolute_difference_as_percent_of_the_mean_size": 19.9, "mean_absolute_difference_in_changes_between_members_as_percent_of_their_mean_size": 35.0}, "LDA against r²SCAN+rVV10": {"on_each_member's_sign": {"agree": 6, "disagree": 0}, "on_each_pair's_order": {"agree": 15, "disagree": 0}, "mean_difference": 1.22, "mean_absolute_difference_as_percent_of_the_mean_size": 21.5, "mean_absolute_difference_in_changes_between_members_as_percent_of_their_mean_size": 43.0}, "HSE06 against r²SCAN+rVV10": {"on_each_member's_sign": {"agree": 6, "disagree": 0}, "on_each_pair's_order": {"agree": 15, "disagree": 0}, "mean_difference": 0.0617, "mean_absolute_difference_as_percent_of_the_mean_size": 1.1, "mean_absolute_difference_in_changes_between_members_as_percent_of_their_mean_size": 2.8}}}, {"quantity": "the wurtzite phase's thickness coupling kt², in %", "methods_and_checks": ["DFT, for one domain at 0 K, from structures that the learned potential PET-MAD proposed. Each functional has its own relaxations. Against measurements, the coupling of stress-free cells in r²SCAN+rVV10 had errors of −4 to +94% (7 values) in AlN and its alloys."], "members": [{"member": "n = 0 (Al48N48)", "r²SCAN+rVV10": 6.8, "r²SCAN": 6.4, "PBEsol": 7.6, "LDA": 7.9, "HSE06": 7.1}, {"member": "n = 8 (Al40Sc8N48)", "r²SCAN+rVV10": 7.8, "r²SCAN": 7.3, "PBEsol": 8.8, "LDA": 9.4, "HSE06": 8.1}, {"member": "n = 12 (Al36Sc12N48)", "r²SCAN+rVV10": 6.5, "r²SCAN": 6.0, "PBEsol": 7.6, "LDA": 8.1, "HSE06": 6.7}, {"member": "n = 16 (Al32Sc16N48)", "r²SCAN+rVV10": 9.0, "r²SCAN": 8.3, "PBEsol": 10.4, "LDA": 11.2, "HSE06": 9.2}, {"member": "n = 20 (Al28Sc20N48)", "r²SCAN+rVV10": 10.9, "r²SCAN": 10.0, "PBEsol": 12.9, "LDA": 13.9, "HSE06": 11.1}, {"member": "n = 24 (Al24Sc24N48)", "r²SCAN+rVV10": 11.4, "r²SCAN": 10.4, "PBEsol": 14.1, "LDA": 15.4, "HSE06": 11.5}], "agreement": {"margin": 0.15, "all methods": {"on_each_member's_sign": {"agree": 6, "disagree": 0}, "on_each_pair's_order": {"agree": 14, "disagree": 1}}, "r²SCAN against r²SCAN+rVV10": {"on_each_member's_sign": {"agree": 6, "disagree": 0}, "on_each_pair's_order": {"agree": 15, "disagree": 0}, "mean_difference": -0.667, "mean_absolute_difference_as_percent_of_the_mean_size": 7.6, "mean_absolute_difference_in_changes_between_members_as_percent_of_their_mean_size": 11.6}, "PBEsol against r²SCAN+rVV10": {"on_each_member's_sign": {"agree": 6, "disagree": 0}, "on_each_pair's_order": {"agree": 14, "disagree": 0, "too_close_to_tell": 1}, "mean_difference": 1.5, "mean_absolute_difference_as_percent_of_the_mean_size": 17.2, "mean_absolute_difference_in_changes_between_members_as_percent_of_their_mean_size": 33.7}, "LDA against r²SCAN+rVV10": {"on_each_member's_sign": {"agree": 6, "disagree": 0}, "on_each_pair's_order": {"agree": 14, "disagree": 1}, "mean_difference": 2.25, "mean_absolute_difference_as_percent_of_the_mean_size": 25.8, "mean_absolute_difference_in_changes_between_members_as_percent_of_their_mean_size": 50.8}, "HSE06 against r²SCAN+rVV10": {"on_each_member's_sign": {"agree": 6, "disagree": 0}, "on_each_pair's_order": {"agree": 15, "disagree": 0}, "mean_difference": 0.217, "mean_absolute_difference_as_percent_of_the_mean_size": 2.5, "mean_absolute_difference_in_changes_between_members_as_percent_of_their_mean_size": 3.4}}}, {"quantity": "the wurtzite phase's C33, in GPa", "methods_and_checks": ["DFT, for one domain at 0 K, from structures that the learned potential PET-MAD proposed. Each functional has its own relaxations. Against measurements, the stiffness of stress-free cells in r²SCAN+rVV10 had errors of −16 to +14% (19 values) in AlN and its alloys."], "members": [{"member": "n = 0 (Al48N48)", "r²SCAN+rVV10": 384.0, "r²SCAN": 384.0, "PBEsol": 354.0, "LDA": 371.0, "HSE06": 381.0}, {"member": "n = 8 (Al40Sc8N48)", "r²SCAN+rVV10": 317.0, "r²SCAN": 318.0, "PBEsol": 291.0, "LDA": 303.0, "HSE06": 315.0}, {"member": "n = 12 (Al36Sc12N48)", "r²SCAN+rVV10": 311.0, "r²SCAN": 311.0, "PBEsol": 284.0, "LDA": 296.0, "HSE06": 309.0}, {"member": "n = 16 (Al32Sc16N48)", "r²SCAN+rVV10": 270.0, "r²SCAN": 271.0, "PBEsol": 245.0, "LDA": 254.0, "HSE06": 269.0}, {"member": "n = 20 (Al28Sc20N48)", "r²SCAN+rVV10": 240.0, "r²SCAN": 242.0, "PBEsol": 216.0, "LDA": 222.0, "HSE06": 240.0}, {"member": "n = 24 (Al24Sc24N48)", "r²SCAN+rVV10": 226.0, "r²SCAN": 228.0, "PBEsol": 199.0, "LDA": 204.0, "HSE06": 226.0}], "agreement": {"margin": 1.5, "all methods": {"on_each_member's_sign": {"agree": 6, "disagree": 0}, "on_each_pair's_order": {"agree": 15, "disagree": 0}}, "r²SCAN against r²SCAN+rVV10": {"on_each_member's_sign": {"agree": 6, "disagree": 0}, "on_each_pair's_order": {"agree": 15, "disagree": 0}, "mean_difference": 1.0, "mean_absolute_difference_as_percent_of_the_mean_size": 0.3, "mean_absolute_difference_in_changes_between_members_as_percent_of_their_mean_size": 1.5}, "PBEsol against r²SCAN+rVV10": {"on_each_member's_sign": {"agree": 6, "disagree": 0}, "on_each_pair's_order": {"agree": 15, "disagree": 0}, "mean_difference": -26.5, "mean_absolute_difference_as_percent_of_the_mean_size": 9.1, "mean_absolute_difference_in_changes_between_members_as_percent_of_their_mean_size": 3.5}, "LDA against r²SCAN+rVV10": {"on_each_member's_sign": {"agree": 6, "disagree": 0}, "on_each_pair's_order": {"agree": 15, "disagree": 0}, "mean_difference": -16.3, "mean_absolute_difference_as_percent_of_the_mean_size": 5.6, "mean_absolute_difference_in_changes_between_members_as_percent_of_their_mean_size": 5.5}, "HSE06 against r²SCAN+rVV10": {"on_each_member's_sign": {"agree": 6, "disagree": 0}, "on_each_pair's_order": {"agree": 15, "disagree": 0}, "mean_difference": -1.33, "mean_absolute_difference_as_percent_of_the_mean_size": 0.5, "mean_absolute_difference_in_changes_between_members_as_percent_of_their_mean_size": 2.1}}}]}